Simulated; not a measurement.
{"film": "amorphous In–Ga–Zn oxide (In:Ga:Zn = 10:1:1)", "defect": "one H in an oxygen vacancy", "series": "Single H atoms in oxygen vacancies in amorphous In–Ga–Zn oxide (In:Ga:Zn = 10:1:1), from site to site", "method": "Plane-wave PAW DFT in our DFT code, at the one k-point (¼, ¼, ¼) and at the film's own fixed lattice. r²SCAN found the structures, with the middle of a smooth cutoff at 330 eV in the searches and then at 540 eV. HSE06, DD-PBE0 and HISS are single points at those structures, at 510 eV. DD-PBE0 has 1/ε∞ = 0.25 of exact exchange, by the film's calculated ε∞, and HISS is a double range-separated hybrid. An even number of electrons was relaxed without spin, and then tested for a lower magnetic state in r²SCAN, but in the hybrids only at saddles with a narrow gap. \"HSE06, relaxed\" is no single point, but has each structure converged again in HSE06. At each charge DFT relaxed starting structures about the site, and for a full shell that stayed there a learned potential proposed more. The lowest form at the site was taken, which needn't be the lowest in the cell. Where hops were searched, it then settled, step by step, into any lower minimum that it reaches with its electrons kept, either over less than 0.2 eV or, if that minimum is no hop away, by a way no higher than its lowest hop. Values are for the settled form unless they say otherwise. Only forms with the H on metal were searched, and a hydroxyl beside trapped electrons may lie lower. Further electrons count as the defect's if a metal within 4.2 Å of the H has a good share of them, so their trap may be a new bond beside it. Some starts at −1 moved metals or an O by 1 to 3 Å to make room for one, and how fast such a form arises is unknown. The learned potential followed up only the first round of those starts, and only where that gave a new or lower form. A formation energy has the Fermi level at the conduction edge, counts O from ½O₂ and H from ½H₂ at rest, and has Kumagai and Oba's correction for a charge's images. A level (q/q′) is the Fermi level at which those charges tie. Levels are counted from the same method's conduction edge in the perfect cell, with its atoms at rest, so a negative one is in the gap and a positive one in the band. That edge is at Γ, from a 2×2×2 mesh. Electrons that spread over more than a quarter of the atoms are the band's, and give no value. Atoms' shares and charges, lengths and harmonic wavenumbers are r²SCAN's. A free energy adds the ideal gas and three modes for each atom that comes or goes, and no other change in the film's vibrations or edges. To see whether the glass itself had relaxed, each full shell's form was undone, with any missing O put back in the best of up to 25 holes. A form one hop away wasn't, and may include such a gain. It's the end of one of the lowest few hops, and others may end lower. In, Ga and Zn count as bonded to O within 2.65, 2.35 and 2.5 Å, and to H within 2.45, 2.2 and 2.25. A bond to O is broken or made if it passes that by 0.15 Å on both sides. Coordinates are in Å from the O, the vacant site, the H or the middle of two H.", "film's_making": "The film is modelled by 7 cubic, periodic and stoichiometric cells of 177 atoms, with no surface and no hydrogen of their own. A learned potential cooled each from a melt, at 30 K/ps from 1,900 to 700 K, at no pressure. Most compositions were cooled more slowly, but those like this one then tend to crystallise. 1 more of this film's cells was dropped for beginning to crystallise. r²SCAN relaxed the cells to zero pressure, though a cube keeps a shear stress of about 1 GPa, and aged them: it put a vacancy (neutral, and +2) or a proton at each O, or a hydride beside each metal atom, relaxed, undid that and relaxed again, and kept any form that was over 0.04 eV lower with no O–O or metal–metal bond. A wider search can still find lower ones. A sputtered or ALD film isn't made so, and its structure may differ.", "known_errors": "At 34 sites r²SCAN's search was repeated with twice the effort and another seed. Of their 60 forms, 49 kept their energy within 0.05 eV. Seven came out lower, by up to 0.4 eV (about 30% of r²SCAN's gap), and four higher, by up to 0.75. Forms in five compositions were relaxed again in cells eight times as large, in r²SCAN at the lower cutoff and with no new search. Some bare vacancies then gave their electrons to the band, and fell by 0.4 to 1.5 eV (30% of r²SCAN's gap or more), so the small cell can hold forms that a film wouldn't. They were all three neutral ones whose filled level lay within 0.3 eV of the conduction edge, three of 13 from there to 0.7, and seven of nine at +1 within 0.6, but none of 13 deeper forms. With electrons kept at the defect, 39 levels moved by 0.05 eV (root mean square; 4% of that gap), and 81 formation energies by 0.06, but 20 others, in which more than five atoms move over 0.5 Å, by 0.18 (15%). At the same structures, 16 r²SCAN levels differed in VASP by 0.04 eV, and 40 formation energies by 0.07 (root mean squares; 3 and 5% of the gap). From each method's conduction edge, 29 levels lay on average 0.57 eV higher in r²SCAN than in the RPA with G₀W₀'s edge, and 0.40 higher in HSE06 (19 and 14% of G₀W₀'s gap). DD-PBE0's and HISS's differed from the RPA's by 2 and 5% of it (root mean squares), though their gaps are 17% wider. Those tests were made before starts that rearrange the film were added at −1. With about twice the starts, that form's energy then stayed within 0.05 eV at 11 of 16 sites, fell at two, by up to 0.7 eV (about half of r²SCAN's gap), and rose at three, by up to 0.5. In cells eight times as large, 20 forms with two electrons trapped beside one H were relaxed again too. Five of the nine whose filled level lay over r²SCAN's conduction edge or within 0.3 eV of it gave them to the band, but none of 11 deeper ones. With their electrons kept, their levels moved by 0.05 eV (root mean square; 3% of r²SCAN's gap). ", "lab_check": "We found no measured thermodynamic level or formation energy of this defect in an amorphous film, so those and their trends with composition are unchecked. In crystalline ZnO, r²SCAN makes H on an O site a shallow donor, as is observed. Five of hydrogen's harmonic wavenumbers in crystalline ZnO and In₂O₃ were 5.3% from measured ones in r²SCAN (root mean square, with the stretches' anharmonicity taken out), which just misses our bar of 5%. This defect's two were 8% low and 5% high. HSE06's gap of amorphous InGaZnO₄ is 21% under measured ones, and DD-PBE0's and HISS's are 8 to 9% over.", "cell": {"atoms": "In60 Ga6 Zn6 O105", "side_Å": 13.31, "film's_density_g/cm³": 6.57}, "site": "cell 6, site 79 (In4), an O that was chosen at random, apart from its cell's others", "that_O_in_the_perfect_film": {"its_metals_(and_how_many_O_each_has)": "In at 2.11 Å (4 O), In at 2.16 Å (5 O), In at 2.30 Å (5 O), In at 2.42 Å (6 O)", "Bader_charge_e": -1.27, "electron's_potential_energy_over_the_mean_at_O_eV": -0.52, "atoms_within_3.5_Å_xyz": "O 0.00 0.00 0.00; In -0.98 -0.73 -1.72; In 2.15 -0.02 0.21; In -0.90 2.11 -0.16; In -0.41 -0.44 2.34; O -1.14 1.69 1.92; O -1.36 1.35 -2.15; O 1.72 -0.55 2.28; O 2.26 -2.05 -0.51; O -2.64 -1.61 -0.88; O 2.40 1.82 1.23; O 0.84 3.09 -0.91; O -2.58 -0.61 2.06"}, "cell's_gap_eV": {"r²SCAN": 1.04, "HSE06": 2.03, "DD-PBE0": 2.72, "HISS": 2.94, "HSE06, relaxed": 2.1}, "calculated_static_permittivity_in_the_correction": 14.6, "charges": [{"charge": "+1", "starting_structures": "28", "hydrogen_is": "H on metal", "hydrogen": [{"nearest_O_Å": 2.559, "its_metals": "In at 1.73 Å (3 O)", "Bader_charge_e": -0.31}], "from_the_chosen_site_Å": 0.82, "film's_change": {"furthest_move": "In by 1.29 Å", "move_over_0.5_Å": "3 In and 3 O", "bonds_broken": "2 In–O", "bonds_made": "4 In–O"}, "atoms_within_3.5_Å_xyz": "H 0.00 0.00 0.00; In -1.04 0.00 -1.38; O 2.32 -1.08 -0.14; In -0.56 0.31 2.80; O 1.56 0.23 2.59; O -2.85 -0.77 -0.69; O -0.84 2.28 1.97; O -1.50 2.07 -1.81; In -1.24 3.00 0.08; O -0.30 -3.22 0.52; In 3.17 0.65 0.96; In 0.84 -3.03 -1.23; O 1.50 -1.62 -2.60", "H's_wavenumbers_cm⁻¹": [1743, 464, 397], "formation_energy_eV": {"r²SCAN": 2.78, "HSE06": 2.72, "DD-PBE0": 3.02, "HISS": 3.33, "HSE06, relaxed": 2.75}, "of_which_the_images'_correction_in_r²SCAN_eV": 0.05, "a_lower_form_one_hop_away": {"hop": "from H on metal to a hydroxyl", "barrier_in_r²SCAN_eV": 0.34, "formation_energy_eV": {"r²SCAN": 2.24, "HSE06": 2.15, "DD-PBE0": 2.47, "HISS": 2.93, "HSE06, relaxed": 2.17}}, "to_add_for_a_free_energy_eV": {"note": "Those two gases can't be in equilibrium together. In H₂, water sets a far lower potential for O, which wasn't calculated."}}, {"charge": "0", "starting_structures": "7, of which 6 gave electrons to the conduction band", "hydrogen_is": "H on metal", "hydrogen": [{"nearest_O_Å": 2.576, "its_metals": "In at 1.98 Å (5 O), In at 2.00 Å (3 O)", "Bader_charge_e": -0.41}], "trapped_electrons": {"of_the_highest_filled_level": "In with 3 O has 17% (and gains 0.39 e), In with 4 O has 14% (and gains 0.35 e)", "closest_of_those_metals": "In–In at 2.98 Å, against 3.75 in the perfect film"}, "from_the_chosen_site_Å": 0.56, "film's_change": {"furthest_move": "In by 1.82 Å", "move_over_0.5_Å": "3 In and 10 O", "bonds_broken": "7 In–O", "bonds_made": "7 In–O"}, "trapped_electrons'_Kohn–Sham_level_eV": {"r²SCAN": 0.04, "HSE06": -0.47, "DD-PBE0": -1.13, "HISS": -1.05, "HSE06, relaxed": -0.47}, "formation_energy_eV": {"r²SCAN": 5.93, "HSE06": 5.68, "DD-PBE0": 5.69, "HISS": 5.84, "HSE06, relaxed": 5.65}}, {"charge": "−1", "starting_structures": "72, of which 46 gave electrons to the conduction band, 14 were passed over, as undoing such a form left the glass itself lower, 3 went to another place or bonding and 3 trapped their charge elsewhere in the film", "hydrogen_is": "H on metal", "hydrogen": [{"nearest_O_Å": 2.629, "its_metals": "In at 1.78 Å (5 O)", "Bader_charge_e": -0.43}], "trapped_electrons": {"of_the_highest_filled_level": "In with 3 O has 18% (and gains 0.65 e), In with 4 O has 14% (and gains 0.45 e)", "closest_of_those_metals": "In–In at 2.98 Å, against 3.75 in the perfect film"}, "from_the_chosen_site_Å": 1.91, "film's_change": {"furthest_move": "In by 0.79 Å", "move_over_0.5_Å": "2 In and 3 O", "bonds_broken": "2 In–O", "bonds_made": "5 In–O"}, "atoms_within_3.5_Å_xyz": "H 0.00 0.00 0.00; In 0.12 0.98 1.48; O -0.17 -1.27 2.30; In 0.02 0.96 -2.53; O -2.16 0.98 1.30; O -1.90 0.20 -1.93; Zn -2.00 -1.04 1.55; O 2.34 0.97 1.24; In 2.49 1.47 -0.94; O 0.60 -2.94 -0.71; O -0.18 3.04 0.67; In 0.87 -2.78 1.29; O 3.02 -0.69 -1.40; O -2.49 -2.36 0.25; In -3.30 1.01 -0.46", "H's_wavenumbers_cm⁻¹": [1570, 640, 628], "trapped_electrons'_Kohn–Sham_level_eV": {"r²SCAN": -0.22, "HSE06": -0.8, "DD-PBE0": -1.46, "HISS": -1.36, "HSE06, relaxed": -0.87}, "formation_energy_eV": {"r²SCAN": 4.92, "HSE06": 4.54, "DD-PBE0": 4.24, "HISS": 4.53, "HSE06, relaxed": 4.49}, "of_which_the_images'_correction_in_r²SCAN_eV": 0.1, "to_add_for_a_free_energy_eV": {"for its H, against 0.05 bar of H₂": {"100 °C": 0.29}, "note": "Those two gases can't be in equilibrium together. In H₂, water sets a far lower potential for O, which wasn't calculated."}}], "level_(+1/−1)_from_the_conduction_edge_eV": {"r²SCAN": 1.07, "HSE06": 0.91, "DD-PBE0": 0.61, "HISS": 0.6, "HSE06, relaxed": 0.87}, "that_level_with_the_lower_forms_one_hop_away_eV": {"r²SCAN": 1.34, "HSE06": 1.2, "DD-PBE0": 0.89, "HISS": 0.8, "HSE06, relaxed": 1.16}, "stable_charge_at_the_conduction_edge,_before_any_hop": {"r²SCAN": "+1", "HSE06": "+1", "DD-PBE0": "+1", "HISS": "+1", "HSE06, relaxed": "+1"}, "those_methods_agree_on_it": true, "notes": ["At charge 0, in r²SCAN, HSE06 and relaxed HSE06, the highest filled level lies over the conduction edge or within 0.6 eV of it, so in a larger cell the band may take its electrons.", "At charge 0, the form given is a separate and much higher structure, and not the lowest charge's form with one electron fewer, so no level is taken from it.", "At charge −1, in r²SCAN, the highest filled level lies over the conduction edge or within 0.3 eV of it, so in a larger cell the band may take its electrons.", "At charge −1, a start whose charge was trapped further off, and so doesn't count as this defect's, lay 0.7 eV lower in the search."], "note_on_the_runs": "A run of rough relaxations has up to four, with the time of all and the steps of the longest.", "run_times": ["rough r²SCAN relaxations of a search, in our DFT code, 19 runs (177 atoms): 35 to 569 s each on 8 vCPUs (AMD EPYC, Intel Xeon).", "relaxations with a learned potential, and not DFT, 2 runs (177 atoms): 9 s each on one shared H100.", "rough r²SCAN relaxations of a search, in our DFT code, 45 runs (177 atoms): 131 to 3,440 s each on 4 vCPUs (AMD EPYC, Intel Xeon).", "r²SCAN relaxation and single point, in our DFT code, 3 runs (177 atoms): 232 to 959 s each on 8 vCPUs (AMD EPYC, Intel Xeon).", "single points in HSE06, DD-PBE0, HISS, with the search for lower states, in our DFT code (177 atoms): 2,850 s on 16 vCPUs (Intel Xeon).", "HSE06 relaxation and single point, in our DFT code, 3 runs (177 atoms): 24 to 65 s each on one H100.", "r²SCAN force constants by finite differences, in our DFT code, 3 runs (177 atoms): 194 to 484 s each on 8 vCPUs (AMD EPYC, Intel Xeon).", "single points in HSE06, DD-PBE0, HISS, with the search for lower states, in our DFT code, 2 runs (177 atoms): 44 to 154 s each on one H100.", "the molecule O₂ in each method, in our DFT code (2 atoms): 82 s on one H200.", "the molecule H₂ in each method, in our DFT code (2 atoms): 65 s on one H200.", "r²SCAN relaxation and single point, in our DFT code (177 atoms): 12 s on one H200.", "single points in HSE06, DD-PBE0, HISS, with the search for lower states, in our DFT code (177 atoms): 38 s on one H200.", "HSE06 relaxation and single point, in our DFT code (177 atoms): 21 s on one H200.", "single points in r²SCAN, HSE06, DD-PBE0, HISS, with the search for lower states, in our DFT code (177 atoms): 131 s on one H200.", "single points in HSE06, with the search for lower states, in our DFT code (177 atoms): 39 s on one H200."]}